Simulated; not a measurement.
{"formula": "MgCd2O3", "space_group": "Cmc2_1", "property": "surface energy and band edges", "of": {"face": "(1 1 0)", "terminations": ["MgCdO, with O at 0.15 Å beneath it as cut", "O, with Cd at 0.08 Å beneath it as cut"]}, "method": {"name": "r²SCAN on a slab, with HSE06 for the band edges that are marked so", "program": "dft", "known_error": "In our tests on ten faces, ionisation energies were on average 0.4 eV off in HSE06 and 0.8 in r²SCAN, and up to 1.1 and 1.7 too low (MgO), and seven faces' affinities 0.3 and 0.4 eV off on average, and up to 0.9 and 1.2; the surface energy is untested."}, "notes": ["The band edges are the crystal's own, and leave out the face's states in the gap, which either side may hold.", "The cut breaks 9.0 Cd–O (2.19 to 2.20 Å) and 3.0 Mg–O (1.97 Å) bonds per nm², for the two new faces together.", "The slab's two sides differ, so its energy and stress are their means, and any pair of numbers is in the order of the terminations.", "The slab is bare and stoichiometric. A learned potential (PET-OMat) chose its cut and starting positions, from which r²SCAN relaxed it, with its middle held. A reconstruction may have been missed.", "The remaining notes are on the crystal's structure and ground state.", "The gap of an oxide of Zn, Cd, In or tetravalent Sn in r²SCAN is often half the real one."], "structure": {"cell": {"a": 10.557, "b": 6.084, "c": 5.445}, "sites": [["Mg", "4a", 0, 0.1609, 0], ["Cd", "8b", 0.1628, 0.3277, 0.4904], ["O", "4a", 0, 0.1365, 0.3602], ["O", "8b", 0.1534, 0.3209, 0.9004]], "relaxed_in": "r²SCAN", "starting_structure": "a calculated one from the Alexandria database", "slab": {"atoms": 36, "thickness_A": 15.8, "surface_cell": {"a": 5.44, "b": 6.09, "gamma": 90.0}}}, "values": {"mean_surface_energy_J_per_m2": 1.12, "ionisation_energy_eV": [5.91, 6.18], "electron_affinity_eV": [4.61, 4.89], "ionisation_energy_hse06_eV": [6.57, 6.81], "electron_affinity_hse06_eV": [4.29, 4.53], "filled_surface_states_above_valence_top_eV": 0.12, "mean_tensile_surface_stress_averaged_over_directions_N_per_m": -0.3, "outer_atoms_move_out_from_slab_middle_A": [{"O": 0.01, "Cd": -0.18, "Mg": -0.2}, {"O": 0.0}]}, "ground_state": {"method": "r²SCAN", "program": "dft", "energy_above_hull_meV_per_atom": 85, "magnetic_order": "none"}, "run_times": {"this_property": ["The learned potential PET-OMat, first guess at the structure, which DFT may not use (12 atoms): 11 s on 4 vCPUs (AMD EPYC).", "The learned potential PET-OMat, screening and relaxations of candidate slabs, 4 runs (at most 128 atoms): from 64 s (1 face) to 4.9 min (13 faces) on 16 vCPUs, summing to 8.5 min.", "r²SCAN relaxation in a fixed cell, 2 runs (24 atoms, 9 k-points, cell with vacuum): 21 s (5 steps) and 22 s (4 steps) on 4 vCPUs.", "r²SCAN relaxation in a fixed cell, 4 runs (cell with vacuum): from 22 s (36 atoms, 9 k-points, 4 steps) to 57 s (72 atoms, 6 k-points, 5 steps) on 16 vCPUs (AMD EPYC), summing to 2.2 min.", "r²SCAN single point, 11 runs: from 5 s (12 atoms, 64 k-points) to 60 s (36 atoms, 16 k-points, cell with vacuum) on 4 vCPUs, summing to 5.0 min.", "r²SCAN single point, 10 runs: from 21 s (36 atoms, 16 k-points, cell with vacuum) to 3.9 min (72 atoms, 54 k-points, cell with vacuum) on 16 vCPUs (AMD EPYC), summing to 9.7 min.", "r²SCAN single point with band energies, 3 runs (cell with vacuum): from 45 s (36 atoms, 16 k-points, bands at 22 k-points) to 1.8 min (72 atoms, 8 k-points, bands at 18 k-points) on 16 vCPUs (AMD EPYC), summing to 3.6 min.", "r²SCAN single point with band energies, 2 runs (12 atoms, bands at 1 k-point): 9 s (48 k-points) and 12 s (90 k-points) on 4 vCPUs (AMD EPYC).", "HSE06 single point with band energies (12 atoms, 90 k-points, bands at 1 k-point): 80 s on 16 vCPUs (Intel Xeon).", "HSE06 single point, 3 runs (6 k-points, cell with vacuum): from 2.1 min (24 atoms) to 27 min (48 atoms) on 16 vCPUs (AMD EPYC), summing to 31 min.", "Together these used 16 vCPU-hours.", "These runs were for 5 cuts of its faces together."]}}